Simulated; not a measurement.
{"formula": "Ti4CP2", "space_group": "Pbam", "property": "orbital make-up of the electronic states", "method": {"name": "r²SCAN, with Löwdin's projections of the states", "program": "our DFT code", "known_error": "In our tests on 61 crystals, our DFT code and VASP agreed within 0.05 eV on a centre and 1 point on a share nine times in ten, but another choice of orbitals often changes a share by 10 to 60% of itself, and typically moves a centre by 0.1 eV, or by 0.3 for an early metal's d and 0.7 for a metal's p."}, "notes": ["Our DFT code projects the states on free atoms' orbitals, made orthogonal by Löwdin's method, and our own script averages over energy, so counts and shares are approximate.", "A shell's centre is the mean energy of the middle 80% of its filled states, over all its element's atoms, and its marks are the means around their 10% and 90% points. Its count includes its share of the bonds, so a formally empty shell has one too.", "Energies are from the Fermi level, and states are counted down to −17 eV. A shell may have gaps between its marks, so its centre is a mean and needn't be a level. Weight in a distant band can pull a mark far out, and the centre too.", "Densities of states are of both spins, and are converged to about 5%, except beside narrow peaks and in dips. Those at the Fermi level are averaged over about 0.1 eV, so beside a steep edge they take in its tail.", "The rest of the states lies in shells that aren't named, such as most elements' outer s, or in no orbital, as between the atoms. Most metals' empty p shells aren't projected on, so their neighbours' counts and shares take in part of that weight."], "structure": {"cell": {"a": 6.12, "b": 9.69, "c": 3.381}, "sites": [["Ti", "4g", 0.1204, 0.1949, 0], ["Ti", "4h", 0.216, 0.9449, 0.5], ["C", "2a", 0, 0, 0], ["P", "4h", 0.0844, 0.675, 0.5]], "relaxed_in": "r²SCAN", "starting_structure": "a calculated one from the Alexandria database"}, "values": {"filled_shells": {"Ti 3d": {"electrons_per_atom": 2.9, "centre_eV": -2.4, "lower_mark_eV": null, "upper_mark_eV": -0.4}, "C 2p": {"electrons_per_atom": 3.4, "centre_eV": -3.61, "lower_mark_eV": -5.1, "upper_mark_eV": -2.9}, "P 3p": {"electrons_per_atom": 3.9, "centre_eV": -3.98, "lower_mark_eV": -5.7, "upper_mark_eV": -2.5}}, "states_at_the_fermi_level_per_eV_per_atom": 0.71, "mean_states_per_eV_per_atom_in_ranges_from_the_fermi_level": {"−1.5 to 0 eV": 0.56, "−0.3 to 0 eV": 0.56, "0 to 0.3 eV": 0.73, "0 to 1.5 eV": 0.73}, "shares_at_the_fermi_level_percent": {"Ti 3d": 91, "P 3p": 2, "C 2p": 1, "the rest": 7}, "states_at_the_fermi_level_per_eV_per_atom_of_its_element": {"Ti 3d": 1.13, "C 2p": 0.036, "P 3p": 0.04}}, "ground_state": {"method": "r²SCAN", "program": "our DFT code", "energy_above_hull_meV_per_atom": 56, "magnetic_order": "none"}, "notes_on_the_results": {"notes": ["Part of Ti 3d lies far down, among the s bands, which pull its lower mark down to −6.6 eV, so that isn't given as a value.", "Within 1.5 eV of the Fermi level the density of states, per eV and atom and averaged over about 0.1 eV, is highest (0.94) at the upper end of that range. Within 1.5 eV of the Fermi level it is lowest (0.27) at the lower end of that range."]}, "run_times": {"this_property": ["Our DFT code, r²SCAN single point with density of states (14 atoms, 264 k-points, 1,463-point k-mesh for the density of states): 17 s on 16 vCPUs (AMD EPYC)."]}}